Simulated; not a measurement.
{"series": "Ions by the loss of X from Te(NMe2)X, in the gas", "what_changes": "the ligand X", "about": "These values are gathered from the members' own records, and the series may have further members that aren't given here. A pair of members is compared in the methods that have both. The methods disagree on it if two put it in opposite orders, each by more than any stated margin, and it's otherwise too close to tell if one is within that margin. Signs are counted likewise. A percentage is null where the mean size is within the margin. Agreement between methods doesn't show that they're right.", "quantities": [{"quantity": "the threshold at 0 K of dissociative attachment, with the electron on what is lost, in eV", "methods_and_checks": ["A threshold is the least energy that an electron has to bring for the parts at rest, with no barrier or resonance calculated, and a negative one means that the step gives out energy. Single points in PySCF, in a triple-zeta basis with diffuse functions (quadruple zeta for CCSD(T)), on ωB97X-D3(BJ) structures, with a shared spin–orbit shift and, unless the value is vertical, zero-point energy. A member may never have been made. Each ion has the lowest form that any start reached. Other isomers weren't searched for, and may lie lower. Thresholds of attachment aren't checked against measurements."], "members": [{"member": "e⁻ + TeH(NMe2) → Te(NMe2) + H⁻ (X = H)", "ωB97M-V": 1.76, "PBE0-D3(BJ)": 1.83, "r²SCAN-D4": 1.73, "B2GP-PLYP-D3(BJ)": 1.9, "CCSD(T)": 1.83}, {"member": "e⁻ + TeCl(NMe2) → Te(NMe2) + Cl⁻ (X = Cl)", "ωB97M-V": -0.84, "PBE0-D3(BJ)": -0.78, "r²SCAN-D4": -0.84, "B2GP-PLYP-D3(BJ)": -0.83, "CCSD(T)": -0.78}, {"member": "e⁻ + Te(NMe2)2 → Te(NMe2) + NMe2⁻ (X = NMe2, dimethylamido)", "ωB97M-V": 1.26, "PBE0-D3(BJ)": 1.24, "r²SCAN-D4": 1.07, "B2GP-PLYP-D3(BJ)": 1.28, "CCSD(T)": 1.34}, {"member": "e⁻ + Te(NMe2)(OH) → Te(NMe2) + OH⁻ (X = OH, hydroxo)", "ωB97M-V": 1.01, "PBE0-D3(BJ)": 1.03, "r²SCAN-D4": 0.98, "B2GP-PLYP-D3(BJ)": 0.93, "CCSD(T)": 1.02}], "agreement": {"margin": 0.05, "all methods": {"on_each_member's_sign": {"agree": 4, "disagree": 0}, "on_each_pair's_order": {"agree": 6, "disagree": 0}}, "PBE0-D3(BJ) against ωB97M-V": {"on_each_member's_sign": {"agree": 4, "disagree": 0}, "on_each_pair's_order": {"agree": 6, "disagree": 0}, "mean_difference": 0.0325, "mean_absolute_difference_as_percent_of_the_mean_size": 3.5, "mean_absolute_difference_in_changes_between_members_as_percent_of_their_mean_size": 3.9}, "r²SCAN-D4 against ωB97M-V": {"on_each_member's_sign": {"agree": 4, "disagree": 0}, "on_each_pair's_order": {"agree": 6, "disagree": 0}, "mean_difference": -0.0625, "mean_absolute_difference_as_percent_of_the_mean_size": 5.1, "mean_absolute_difference_in_changes_between_members_as_percent_of_their_mean_size": 7.1}, "B2GP-PLYP-D3(BJ) against ωB97M-V": {"on_each_member's_sign": {"agree": 4, "disagree": 0}, "on_each_pair's_order": {"agree": 6, "disagree": 0}, "mean_difference": 0.0225, "mean_absolute_difference_as_percent_of_the_mean_size": 5.1, "mean_absolute_difference_in_changes_between_members_as_percent_of_their_mean_size": 8.3}, "CCSD(T) against ωB97M-V": {"on_each_member's_sign": {"agree": 4, "disagree": 0}, "on_each_pair's_order": {"agree": 6, "disagree": 0}, "mean_difference": 0.055, "mean_absolute_difference_as_percent_of_the_mean_size": 4.5, "mean_absolute_difference_in_changes_between_members_as_percent_of_their_mean_size": 2.7}}}, {"quantity": "the threshold at 0 K of dissociative ionisation, in eV", "methods_and_checks": ["A threshold is the least energy that an electron has to bring for the parts at rest, with no barrier or resonance calculated, and a negative one means that the step gives out energy. Single points in PySCF, in a triple-zeta basis with diffuse functions (quadruple zeta for CCSD(T)), on ωB97X-D3(BJ) structures, with a shared spin–orbit shift and, unless the value is vertical, zero-point energy. A member may never have been made. Each ion has the lowest form that any start reached. Other isomers weren't searched for, and may lie lower. The check that follows covers only the members that are marked as within it. On 16 measured thresholds of dissociative ionisation (of halomethanes, three hydrides and three carbonyls), ωB97M-V is off by a mean of 0.25 eV (2.1%), which passes the limit of 3% that was set beforehand, as do its trends."], "members": [{"member": "e⁻ + TeH(NMe2) → Te(NMe2)⁺ + H + 2 e⁻ (X = H)", "note": "In ωB97M-V, Te(NMe2)⁺ is a mixture of spins (⟨S²⟩ is 0.24, against 0.00 for a pure singlet), and no energy is corrected for that.", "ωB97M-V": 10.03, "PBE0-D3(BJ)": 9.91, "r²SCAN-D4": 9.86, "B2GP-PLYP-D3(BJ)": 9.81, "CCSD(T)": 9.89}, {"member": "e⁻ + TeCl(NMe2) → Te(NMe2)⁺ + Cl + 2 e⁻ (X = Cl)", "note": "In ωB97M-V, Te(NMe2)⁺ is a mixture of spins (⟨S²⟩ is 0.24, against 0.00 for a pure singlet), and no energy is corrected for that.", "ωB97M-V": 10.26, "PBE0-D3(BJ)": 10.24, "r²SCAN-D4": 10.18, "B2GP-PLYP-D3(BJ)": 10.08, "CCSD(T)": 10.08}, {"member": "e⁻ + Te(NMe2)2 → Te(NMe2)⁺ + NMe2 + 2 e⁻ (X = NMe2, dimethylamido)", "note": "In ωB97M-V, Te(NMe2)⁺ is a mixture of spins (⟨S²⟩ is 0.24, against 0.00 for a pure singlet), and no energy is corrected for that.", "ωB97M-V": 9.25, "PBE0-D3(BJ)": 9.13, "r²SCAN-D4": 8.92, "B2GP-PLYP-D3(BJ)": 9.15, "CCSD(T)": 9.19}, {"member": "e⁻ + Te(NMe2)(OH) → Te(NMe2)⁺ + OH + 2 e⁻ (X = OH, hydroxo)", "note": "In ωB97M-V, Te(NMe2)⁺ is a mixture of spins (⟨S²⟩ is 0.24, against 0.00 for a pure singlet), and no energy is corrected for that.", "ωB97M-V": 10.23, "PBE0-D3(BJ)": 10.1, "r²SCAN-D4": 10.04, "B2GP-PLYP-D3(BJ)": 10.08, "CCSD(T)": 10.14}], "agreement": {"margin": 0.05, "all methods": {"on_each_member's_sign": {"agree": 4, "disagree": 0}, "on_each_pair's_order": {"agree": 5, "disagree": 1}}, "PBE0-D3(BJ) against ωB97M-V": {"on_each_member's_sign": {"agree": 4, "disagree": 0}, "on_each_pair's_order": {"agree": 5, "disagree": 0, "too_close_to_tell": 1}, "mean_difference": -0.0975, "mean_absolute_difference_as_percent_of_the_mean_size": 1.0, "mean_absolute_difference_in_changes_between_members_as_percent_of_their_mean_size": 10.2}, "r²SCAN-D4 against ωB97M-V": {"on_each_member's_sign": {"agree": 4, "disagree": 0}, "on_each_pair's_order": {"agree": 5, "disagree": 0, "too_close_to_tell": 1}, "mean_difference": -0.193, "mean_absolute_difference_as_percent_of_the_mean_size": 1.9, "mean_absolute_difference_in_changes_between_members_as_percent_of_their_mean_size": 23.8}, "B2GP-PLYP-D3(BJ) against ωB97M-V": {"on_each_member's_sign": {"agree": 4, "disagree": 0}, "on_each_pair's_order": {"agree": 5, "disagree": 0, "too_close_to_tell": 1}, "mean_difference": -0.162, "mean_absolute_difference_as_percent_of_the_mean_size": 1.6, "mean_absolute_difference_in_changes_between_members_as_percent_of_their_mean_size": 12.1}, "CCSD(T) against ωB97M-V": {"on_each_member's_sign": {"agree": 4, "disagree": 0}, "on_each_pair's_order": {"agree": 5, "disagree": 0, "too_close_to_tell": 1}, "mean_difference": -0.117, "mean_absolute_difference_as_percent_of_the_mean_size": 1.2, "mean_absolute_difference_in_changes_between_members_as_percent_of_their_mean_size": 12.7}}}, {"quantity": "the threshold at 0 K of dissociative attachment, with the electron on what remains, in eV", "methods_and_checks": ["A threshold is the least energy that an electron has to bring for the parts at rest, with no barrier or resonance calculated, and a negative one means that the step gives out energy. Single points in PySCF, in a triple-zeta basis with diffuse functions (quadruple zeta for CCSD(T)), on ωB97X-D3(BJ) structures, with a shared spin–orbit shift and, unless the value is vertical, zero-point energy. A member may never have been made. Each ion has the lowest form that any start reached. Other isomers weren't searched for, and may lie lower. Thresholds of attachment aren't checked against measurements."], "members": [{"member": "e⁻ + TeH(NMe2) → Te(NMe2)⁻ + H (X = H)", "ωB97M-V": 0.9, "PBE0-D3(BJ)": 0.89, "r²SCAN-D4": 0.89, "B2GP-PLYP-D3(BJ)": 0.86, "CCSD(T)": 0.88}, {"member": "e⁻ + TeCl(NMe2) → Te(NMe2)⁻ + Cl (X = Cl)", "ωB97M-V": 1.13, "PBE0-D3(BJ)": 1.21, "r²SCAN-D4": 1.21, "B2GP-PLYP-D3(BJ)": 1.13, "CCSD(T)": 1.07}, {"member": "e⁻ + Te(NMe2)2 → Te(NMe2)⁻ + NMe2 (X = NMe2, dimethylamido)", "ωB97M-V": 0.12, "PBE0-D3(BJ)": 0.11, "r²SCAN-D4": -0.05, "B2GP-PLYP-D3(BJ)": 0.2, "CCSD(T)": 0.18}, {"member": "e⁻ + Te(NMe2)(OH) → Te(NMe2)⁻ + OH (X = OH, hydroxo)", "ωB97M-V": 1.1, "PBE0-D3(BJ)": 1.08, "r²SCAN-D4": 1.07, "B2GP-PLYP-D3(BJ)": 1.13, "CCSD(T)": 1.12}], "agreement": {"margin": 0.05, "all methods": {"on_each_member's_sign": {"agree": 3, "disagree": 0, "too_close_to_tell": 1}, "on_each_pair's_order": {"agree": 5, "disagree": 0, "too_close_to_tell": 1}}, "PBE0-D3(BJ) against ωB97M-V": {"on_each_member's_sign": {"agree": 4, "disagree": 0}, "on_each_pair's_order": {"agree": 5, "disagree": 0, "too_close_to_tell": 1}, "mean_difference": 0.01, "mean_absolute_difference_as_percent_of_the_mean_size": 3.7, "mean_absolute_difference_in_changes_between_members_as_percent_of_their_mean_size": 9.3}, "r²SCAN-D4 against ωB97M-V": {"on_each_member's_sign": {"agree": 3, "disagree": 0, "too_close_to_tell": 1}, "on_each_pair's_order": {"agree": 5, "disagree": 0, "too_close_to_tell": 1}, "mean_difference": -0.0325, "mean_absolute_difference_as_percent_of_the_mean_size": 8.9, "mean_absolute_difference_in_changes_between_members_as_percent_of_their_mean_size": 23.8}, "B2GP-PLYP-D3(BJ) against ωB97M-V": {"on_each_member's_sign": {"agree": 4, "disagree": 0}, "on_each_pair's_order": {"agree": 5, "disagree": 0, "too_close_to_tell": 1}, "mean_difference": 0.0175, "mean_absolute_difference_as_percent_of_the_mean_size": 4.6, "mean_absolute_difference_in_changes_between_members_as_percent_of_their_mean_size": 12.1}, "CCSD(T) against ωB97M-V": {"on_each_member's_sign": {"agree": 4, "disagree": 0}, "on_each_pair's_order": {"agree": 5, "disagree": 0, "too_close_to_tell": 1}, "mean_difference": 0.0, "mean_absolute_difference_as_percent_of_the_mean_size": 4.9, "mean_absolute_difference_in_changes_between_members_as_percent_of_their_mean_size": 12.4}}}]}